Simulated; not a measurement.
{"formula": "CaB5O7F3", "space_group": "Cmc2_1", "property": "a calculation that gave no result", "of": {"calculation": "a switching path"}, "method": {"name": "a switching path, for the crystal as relaxed in r²SCAN", "program": "The DFT code for the ground state"}, "notes": ["The remaining notes are on the crystal's structure and ground state.", "The gap in r²SCAN is typically 20 to 30% too narrow, by our tests."], "structure": {"cell": {"a": 9.895, "b": 8.38, "c": 7.947}, "sites": [["Ca", "4a", 0, 0.2393, 0], ["B", "4a", 0, 0.1726, 0.3772], ["B", "8b", 0.1338, 0.3618, 0.5769], ["B", "8b", 0.2362, 0.2328, 0.3245], ["O", "4a", 0, 0.3119, 0.4978], ["O", "8b", 0.1158, 0.1748, 0.2691], ["O", "8b", 0.1441, 0.2936, 0.7436], ["O", "8b", 0.2449, 0.3172, 0.4703], ["F", "4a", 0, 0.0317, 0.4782], ["F", "8b", 0.1304, 0.4685, 0.0884]], "relaxed_in": "r²SCAN", "starting_structure": "a calculated one from the Open Quantum Materials Database"}, "ground_state": {"method": "r²SCAN", "program": "dft", "energy_above_hull_meV_per_atom": 0, "magnetic_order": "none"}, "notes_on_the_results": {"notes": ["The polarisation would be the change from a reference, a non-polar structure halfway to the reversed crystal, and each near one that DFT was given couldn't be relaxed, or changed too far as it relaxed. The search went on to far references, which take a large shear, or a shift of over 1.2 Å for some atom or 0.56 Å as a root mean square. Their paths' values are printed only for comparison, since a real crystal may well not switch by so long a route. A far one, in space group C2/c, lies 319 meV per atom above the crystal. Its unrelaxed path's barrier is 460 meV per atom, and it carries 22.1 μC/cm². Of three far references that were found, DFT was given only the one that a learned potential, PET-OMat, chose after relaxing each itself. No value here is the potential's."]}, "run_times": {"this_calculation": ["r²SCAN relaxation, 4 runs (32 atoms): from 8 s (36 k-points, 2 steps) to 23 s (32 k-points, 15 steps) on 16 vCPUs (AMD EPYC), summing to 59 s.", "r²SCAN single point, 2 runs (32 atoms): 11 s (120 k-points) and 13 s (128 k-points) on 16 vCPUs (AMD EPYC).", "The learned potential PET-OMat, screening of polarisation-switching paths (32 atoms, 3 paths): 45 s on 4 vCPUs (AMD EPYC).", "r²SCAN single point with band energies (32 atoms, 30 k-points, bands at 76 k-points): 15 s on 16 vCPUs (AMD EPYC).", "r²SCAN single point with band energies (32 atoms, 30 k-points, bands at 5 k-points): 13 s on 4 vCPUs (AMD EPYC).", "r²SCAN single point with Berry-phase polarisation, 10 runs (32 atoms, 4×4×4 k-mesh): 10 to 17 s each on 16 vCPUs (AMD EPYC), summing to 2.1 min.", "r²SCAN single point with Berry-phase polarisation (32 atoms, 4×4×4 k-mesh): 20 s on 4 vCPUs (AMD EPYC).", "Together these used 65 vCPU-minutes."]}}